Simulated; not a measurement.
{"material": "amorphous Si₀.₇In₀.₃O₁.₈₅ on monolayer MoS₂", "family": "amorphous insulators on monolayer channels", "design": {"channel": "MoS2", "host": "Si", "guest": "In", "share": 0.3, "nitrogen": 0}, "what": "one cell of amorphous Si₀.₇In₀.₃O₁.₈₅", "formula": "In12O74Si28", "method": "Quenched from the melt with the learned potential PET-MAD, which also gave the vibrations, and relaxed with its cell in r²SCAN (our DFT code). The gap with vibrations is from one snapshot, so its difference from the gap at rest is noisy. A gap is at Γ. It passes over one filled level for every 20 anions, and up to as many empty ones that are spread over fewer than ten atoms. The optical permittivity is from r²SCAN in VASP.", "check_against_measurements": {"summary": "This method failed its check, against 20 barriers for holes by photoemission on MoS₂ and WS₂ of one or more layers. A change of insulator was 1.31 eV off (root mean square), where 0.5 was allowed and predicting no change gives 1.28. The values were 1.0 eV off, and the worst, one each of TiO₂ and ZnO, 2.5 eV. Three changes of channel on silica were 0.95 eV off, against 0.57. Six conduction edges by internal photoemission were from 0.4 eV too low to 1.4 eV too high. These figures are from before hydrogen was tethered to the anions in the melt. The channel's gap, which the barrier for electrons subtracts, is unchecked, as are the density, the permittivity and the bonds.", "properties": {}}, "caveats": ["By our own rule, a cell is partly crystallised if its cations' strongest Bragg peak is over half a perfect crystal's. Glassy ones have 0.15 to 0.4 of it, and some lie between.", "The hybrid's gaps of these glasses can miss those of real films by about 2 eV either way. Silica's is 9.9 eV against a measured 8.9 (Afanas'ev and Stesmans, 2000)."], "quench_ps": 13.8, "partly_crystallised": false, "density_g_cm3": 3.336, "optical_permittivity_zz": 2.549, "gap_ev": {"r2scan": 3.248, "hse06": 4.379, "dielectric_dependent_pbe0": 6.584, "dielectric_dependent_pbe0_with_vibrations": 6.329}, "cations": {"In": {"anions_around": 4.75, "median_bond_angstrom": 2.113}, "Si": {"anions_around": 4.0, "median_bond_angstrom": 1.622}}, "largest_force_left_ev_angstrom": 0.048, "structure_from_learned_potential": {"lattice_angstrom": [[11.95, 0.0, 0.0], [0.0, 11.95, 0.0], [0.0, 0.0, 11.95]], "sites_fractional": [["O", 0.9952, 0.1799, 0.2818], ["O", 0.6358, 0.2547, 0.4543], ["O", 0.2144, 0.8089, 0.9487], ["Si", 0.0304, 0.552, 0.5806], ["O", 0.521, 0.1553, 0.6157], ["Si", 0.2563, 0.9405, 0.6295], ["Si", 0.5827, 0.1359, 0.4966], ["O", 0.8734, 0.5276, 0.2596], ["Si", 0.8469, 0.8191, 0.3594], ["O", 0.8214, 0.3245, 0.3591], ["O", 0.9521, 0.7708, 0.4264], ["O", 0.7388, 0.8235, 0.4401], ["O", 0.8279, 0.9811, 0.901], ["O", 0.465, 0.7623, 0.7303], ["O", 0.228, 0.756, 0.327], ["Si", 0.7956, 0.6942, 0.9703], ["In", 0.4344, 0.0675, 0.9526], ["Si", 0.499, 0.8585, 0.6439], ["O", 0.5785, 0.2489, 0.2141], ["Si", 0.3394, 0.3635, 0.812], ["O", 0.7752, 0.6087, 0.0767], ["In", 0.446, 0.1461, 0.236], ["In", 0.3526, 0.9705, 0.4115], ["Si", 0.6918, 0.4239, 0.6917], ["O", 0.0765, 0.6041, 0.3002], ["O", 0.3157, 0.327, 0.3124], ["O", 0.2256, 0.0706, 0.6436], ["O", 0.0055, 0.4576, 0.855], ["Si", 0.4614, 0.8004, 0.2085], ["O", 0.0742, 0.9561, 0.8564], ["O", 0.84, 0.2108, 0.537], ["O", 0.1827, 0.6744, 0.124], ["In", 0.6065, 0.6696, 0.7643], ["O", 0.3657, 0.2051, 0.0487], ["O", 0.6575, 0.5497, 0.2497], ["O", 0.5588, 0.1329, 0.8405], ["Si", 0.8473, 0.9395, 0.0313], ["O", 0.9146, 0.0079, 0.5548], ["In", 0.1156, 0.7658, 0.4547], ["O", 0.2891, 0.4146, 0.0686], ["O", 0.1518, 0.2413, 0.1071], ["In", 0.5632, 0.4043, 0.1809], ["O", 0.6417, 0.3005, 0.7257], ["O", 0.5921, 0.5101, 0.7072], ["O", 0.9831, 0.1958, 0.9018], ["Si", 0.1972, 0.6472, 0.2549], ["Si", 0.7802, 0.6117, 0.2102], ["In", 0.0626, 0.3122, 0.8064], ["In", 0.6752, 0.9942, 0.821], ["O", 0.5104, 0.0383, 0.1139], ["O", 0.959, 0.5258, 0.467], ["O", 0.2815, 0.4329, 0.7124], ["Si", 0.8074, 0.0847, 0.5825], ["O", 0.7985, 0.0851, 0.7177], ["Si", 0.2728, 0.7275, 0.037], ["Si", 0.2588, 0.2861, 0.0338], ["O", 0.2891, 0.091, 0.294], ["O", 0.2051, 0.9086, 0.5055], ["O", 0.3669, 0.7894, 0.1115], ["O", 0.2261, 0.8649, 0.7338], ["O", 0.5786, 0.8257, 0.144], ["O", 0.88, 0.9399, 0.3072], ["O", 0.4373, 0.9003, 0.2908], ["O", 0.8856, 0.297, 0.1427], ["Si", 0.6006, 0.9412, 0.0775], ["In", 0.1756, 0.2217, 0.2989], ["O", 0.3896, 0.9359, 0.5982], ["O", 0.7957, 0.452, 0.776], ["O", 0.537, 0.8107, 0.5217], ["O", 0.4798, 0.6853, 0.2783], ["O", 0.0987, 0.4333, 0.6048], ["Si", 0.9836, 0.5154, 0.3358], ["O", 0.8023, 0.7334, 0.2599], ["In", 0.9548, 0.0577, 0.7993], ["O", 0.6233, 0.6304, 0.446], ["Si", 0.3793, 0.501, 0.0101], ["O", 0.5658, 0.9354, 0.9455], ["O", 0.692, 0.0557, 0.5165], ["Si", 0.2312, 0.4068, 0.589], ["O", 0.2354, 0.273, 0.5699], ["O", 0.8569, 0.804, 0.0247], ["O", 0.2977, 0.4659, 0.487], ["O", 0.8796, 0.6314, 0.8842], ["O", 0.4142, 0.2662, 0.7619], ["Si", 0.6578, 0.7464, 0.5151], ["O", 0.3278, 0.6201, 0.9752], ["O", 0.9507, 0.0078, 0.0821], ["Si", 0.2008, 0.9137, 0.8623], ["O", 0.1108, 0.1395, 0.4602], ["Si", 0.9215, 0.3002, 0.2706], ["O", 0.2902, 0.0103, 0.8904], ["O", 0.1269, 0.6428, 0.5668], ["O", 0.0538, 0.193, 0.681], ["O", 0.7085, 0.7181, 0.6339], ["O", 0.7301, 0.9751, 0.0936], ["Si", 0.1507, 0.1682, 0.588], ["Si", 0.5572, 0.5948, 0.3373], ["Si", 0.3397, 0.452, 0.3572], ["In", 0.9827, 0.1734, 0.071], ["O", 0.2344, 0.3042, 0.8903], ["In", 0.9693, 0.0483, 0.3985], ["O", 0.0255, 0.3864, 0.306], ["O", 0.6811, 0.7224, 0.9075], ["O", 0.9452, 0.578, 0.6799], ["O", 0.4908, 0.0914, 0.4083], ["O", 0.593, 0.9402, 0.6888], ["O", 0.2827, 0.5442, 0.2779], ["Si", 0.9054, 0.5297, 0.8003], ["Si", 0.5375, 0.2162, 0.7349], ["O", 0.7441, 0.4098, 0.5633], ["O", 0.4888, 0.5158, 0.085], ["Si", 0.7594, 0.3048, 0.4796], ["O", 0.4783, 0.4793, 0.3473], ["O", 0.4123, 0.4406, 0.8923]]}, "structure_after_r2scan": {"lattice_angstrom": [[11.716, -0.416, -0.33], [-0.416, 11.996, 0.103], [-0.33, 0.103, 11.882]], "sites_fractional": [["O", 0.0003, 0.1802, 0.2998], ["O", 0.6313, 0.2466, 0.4495], ["O", 0.2013, 0.7862, 0.937], ["Si", 0.0408, 0.5485, 0.5897], ["O", 0.4988, 0.1605, 0.6067], ["Si", 0.2341, 0.939, 0.622], ["Si", 0.5668, 0.1315, 0.4958], ["O", 0.861, 0.536, 0.2689], ["Si", 0.8491, 0.8149, 0.3614], ["O", 0.8202, 0.314, 0.3474], ["O", 0.9083, 0.7323, 0.4513], ["O", 0.7369, 0.863, 0.4134], ["O", 0.8262, 0.9531, 0.8789], ["O", 0.4577, 0.7241, 0.6696], ["O", 0.2185, 0.7853, 0.3501], ["Si", 0.7944, 0.6781, 0.9641], ["In", 0.4462, 0.0612, 0.9399], ["Si", 0.468, 0.8472, 0.6164], ["O", 0.5522, 0.2566, 0.226], ["Si", 0.3574, 0.3676, 0.8294], ["O", 0.7601, 0.6044, 0.0776], ["In", 0.4463, 0.1149, 0.2203], ["In", 0.3364, 0.9424, 0.3816], ["Si", 0.7104, 0.4198, 0.674], ["O", 0.0664, 0.6246, 0.3129], ["O", 0.3035, 0.3527, 0.3315], ["O", 0.2527, 0.0712, 0.6475], ["O", 0.0256, 0.4554, 0.8657], ["Si", 0.4662, 0.8079, 0.1881], ["O", 0.0706, 0.9368, 0.8337], ["O", 0.841, 0.2118, 0.5354], ["O", 0.1833, 0.6984, 0.1418], ["In", 0.6143, 0.674, 0.7314], ["O", 0.3678, 0.1811, 0.0476], ["O", 0.6477, 0.5676, 0.2643], ["O", 0.5669, 0.1279, 0.8276], ["Si", 0.8613, 0.9227, 0.011], ["O", 0.9042, 0.0117, 0.5669], ["In", 0.0784, 0.7691, 0.4612], ["O", 0.3063, 0.3879, 0.0882], ["O", 0.1562, 0.224, 0.1078], ["In", 0.523, 0.4098, 0.2123], ["O", 0.6432, 0.3019, 0.7067], ["O", 0.6278, 0.5177, 0.6812], ["O", 0.9839, 0.1871, 0.8957], ["Si", 0.1923, 0.6727, 0.2744], ["Si", 0.771, 0.618, 0.2118], ["In", 0.0654, 0.3113, 0.8062], ["In", 0.6654, 0.9794, 0.7958], ["O", 0.5479, 0.0518, 0.0981], ["O", 0.9706, 0.5055, 0.4741], ["O", 0.3091, 0.4516, 0.7344], ["Si", 0.8006, 0.0893, 0.5856], ["O", 0.7922, 0.092, 0.7206], ["Si", 0.2622, 0.714, 0.0337], ["Si", 0.2665, 0.265, 0.0368], ["O", 0.2784, 0.0825, 0.2877], ["O", 0.1311, 0.9263, 0.5237], ["O", 0.3848, 0.7696, 0.08], ["O", 0.2345, 0.8624, 0.7321], ["O", 0.5922, 0.8384, 0.1454], ["O", 0.9466, 0.9124, 0.3304], ["O", 0.4168, 0.9166, 0.2394], ["O", 0.889, 0.2755, 0.138], ["Si", 0.622, 0.947, 0.0673], ["In", 0.1857, 0.2196, 0.3032], ["O", 0.3436, 0.8958, 0.556], ["O", 0.8188, 0.4277, 0.766], ["O", 0.53, 0.8506, 0.4949], ["O", 0.4788, 0.7121, 0.2854], ["O", 0.1115, 0.4365, 0.6302], ["Si", 0.9785, 0.517, 0.3397], ["O", 0.8004, 0.7445, 0.25], ["In", 0.9572, 0.0482, 0.7919], ["O", 0.6261, 0.6686, 0.4556], ["Si", 0.372, 0.4976, 0.0293], ["O", 0.5738, 0.9297, 0.9375], ["O", 0.6732, 0.0536, 0.5322], ["Si", 0.2469, 0.4207, 0.6136], ["O", 0.26, 0.2886, 0.6022], ["O", 0.8661, 0.7884, 0.0167], ["O", 0.301, 0.4868, 0.509], ["O", 0.8786, 0.6085, 0.8917], ["O", 0.4287, 0.2746, 0.7786], ["Si", 0.6554, 0.7977, 0.5021], ["O", 0.2856, 0.5905, 0.9891], ["O", 0.9752, 0.993, 0.0567], ["Si", 0.1975, 0.8993, 0.8581], ["O", 0.136, 0.1568, 0.4734], ["Si", 0.9254, 0.2916, 0.2683], ["O", 0.2879, 0.9947, 0.9074], ["O", 0.1336, 0.6475, 0.5653], ["O", 0.076, 0.1851, 0.6897], ["O", 0.7022, 0.7945, 0.6314], ["O", 0.7585, 0.9696, 0.0817], ["Si", 0.1789, 0.1747, 0.6045], ["Si", 0.5564, 0.6211, 0.3458], ["Si", 0.331, 0.4758, 0.3787], ["In", 0.9819, 0.1609, 0.0671], ["O", 0.2455, 0.3, 0.8954], ["In", 0.9994, 0.043, 0.4298], ["O", 0.0205, 0.3988, 0.2945], ["O", 0.6832, 0.7072, 0.8883], ["O", 0.9599, 0.5774, 0.6882], ["O", 0.4801, 0.0735, 0.4019], ["O", 0.5191, 0.9405, 0.7014], ["O", 0.2746, 0.5728, 0.3039], ["Si", 0.9211, 0.5193, 0.8068], ["Si", 0.5359, 0.2165, 0.7276], ["O", 0.756, 0.4082, 0.5458], ["O", 0.4718, 0.5385, 0.1184], ["Si", 0.7615, 0.2999, 0.4681], ["O", 0.4723, 0.5056, 0.3678], ["O", 0.4283, 0.4445, 0.9212]]}, "run_times": ["r²SCAN and HSE06 on the channel in our DFT code, 2 runs (3 to 12 atoms): 8 to 30 s each on 16 vCPUs (AMD EPYC, Intel Xeon).", "melt, quench and vibrations of the glass with PET-MAD, 6 runs (114 atoms): 982 to 2,433 s each on 4 vCPUs (AMD EPYC, Intel Xeon).", "r²SCAN relaxation of the glass in our DFT code, 6 runs (114 atoms): 169 to 871 s each on 16 vCPUs (AMD EPYC).", "levels of the glass in our DFT code, once with HSE06 and twice with dielectric-dependent PBE0, 6 runs (114 atoms): 224 to 429 s each on 16 vCPUs (AMD EPYC, Intel Xeon).", "melt and quench of the film with PET-MAD, 16 runs (143 atoms): 878 to 2,647 s each on 4 vCPUs (AMD EPYC, Intel Xeon).", "relaxation of the sheet on the film with PET-MAD and D3, 16 runs (179 atoms): 324 to 629 s each on 4 vCPUs (AMD EPYC).", "r²SCAN+rVV10 relaxation of the stack in our DFT code, 16 runs (179 atoms): 56 to 141 s each on 16 vCPUs (AMD EPYC, Intel Xeon)."]}